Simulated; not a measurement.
{"formula": "IrInGe", "space_group": "P4/nmm", "property": "relaxed structure and formation energy", "method": {"name": "r²SCAN", "program": "dft", "known_error": "On alloys and other crystals with few anions or none in our tests, it missed measured formation enthalpies by 0.05 eV per atom and volumes by 1.5% on average. Its competing phases and elements may have used any of our builds. Put on one zero, their energies agreed within 0.13 meV per atom in nine of ten, but about one magnetic run in fifty ended in another state."}, "notes": ["A learned potential took the relaxation's first steps, and DFT finished it. No distortion of lower symmetry was looked for, except any that an order of spins or orbitals brings, so the crystal may be unstable against one.", "The values with spin–orbit coupling rest on a further run, with no atom moved. All the others leave it out.", "The hull is built from a list of measured and predicted phases of these elements, in the same method. Most of those were relaxed by a learned potential and then loosely by DFT, which in a few left the potential's cell as it was.", "In our tests the cohesive energies of 22 transition metals missed by 0.4 eV per atom on average, and a compound carries its elements' errors in proportion.", "The states at the Fermi level are averaged over about 0.1 eV.", "The formation energy is relative to fcc Ir, tetragonal In and diamond Ge.", "Our list of phases has no other structure of this formula, so none was compared."], "structure": {"origin_choice": 2, "cell": {"a": 4.337, "c": 6.107}, "sites": [["Ir", "2c", 0.25, 0.25, 0.2957], ["In", "2a", 0.75, 0.25, 0], ["Ge", "2b", 0.75, 0.25, 0.5]], "relaxed_in": "r²SCAN", "before_relaxation": {"source": "a guess, made by putting other elements into another crystal's structure, and relaxing or resizing it with learned potentials", "space_group": "P4/nmm", "origin_choice": 2, "cell": {"a": 4.353, "c": 6.107}, "sites": [["Ir", "2c", 0.25, 0.25, 0.2987], ["In", "2a", 0.75, 0.25, 0], ["Ge", "2b", 0.75, 0.25, 0.5]]}}, "values": {"formation_energy_eV_per_atom": -0.267, "energy_above_hull_meV_per_atom": 30, "cohesive_energy_eV_per_atom": 4.73, "band_gap_eV": 0.0, "states_at_fermi_level_per_eV_per_atom": 0.44, "unenhanced_sommerfeld_coefficient_mJ_per_K2_per_mol_of_atoms": 1.03, "density_g_per_cm3": 10.98, "volume_Å3_per_atom": 19.14, "magnetic_order": "none", "formation_energy_with_spin_orbit_eV_per_atom": -0.26, "band_gap_with_spin_orbit_eV": 0.0, "states_at_fermi_level_with_spin_orbit_per_eV_per_atom": 0.44, "dimensions_of_bonding": 3, "is_polar": false, "nearest_neighbours_Å": {"Ir–Ge": 2.5, "Ir–In": 2.82}, "neighbours": {"Ir": "4 Ge at 2.50 Å and 4 In at 2.82 Å", "In": "4 Ir at 2.82 Å, 2 Ge at 3.05 Å and 4 In at 3.07 Å", "Ge": "4 Ir at 2.50 Å, 2 In at 3.05 Å and 4 Ge at 3.07 Å"}, "shortest_distances_of_other_pairs_Å": {"Ir–Ir": 3.95}, "lowest_mixture_of_other_formulas": [{"formula": "Ir4Ge5", "space_group": "P-4c2", "share_of_atoms": 0.5, "formation_energy_eV_per_atom": -0.355, "structure_is_from": "the Materials Project"}, {"formula": "IrIn3", "space_group": "Pnma", "share_of_atoms": 0.444, "formation_energy_eV_per_atom": -0.269, "structure_is_from": "the Materials Project"}, {"formula": "Ge", "share_of_atoms": 0.056}], "energy_above_that_mixture_meV_per_atom": 30}, "notes_on_the_results": {"notes": ["The relaxed crystal is itself among the listed phases, one built by analogy with a form of PtInGe.", "No lower state came from starting with parallel or opposed spins."]}, "run_times": {"relaxation_and_ground_state": ["The learned potential PET-MAD, first guess at the structure, which DFT may not use (6 atoms): 12 s on 4 vCPUs (AMD EPYC).", "r²SCAN single point, 10 runs: from 6 s (6 atoms, 72 k-points, spin-polarised) to 16 s (12 atoms, 128 k-points, spin-polarised, light settings) on 4 vCPUs (AMD EPYC), summing to 1.7 min.", "r²SCAN single point (12 atoms, 128 k-points, spin-polarised, light settings): 9 s on 16 vCPUs (AMD EPYC).", "r²SCAN relaxation (6 atoms, 360 k-points, 5 steps): 14 s on 4 vCPUs (AMD EPYC).", "r²SCAN relaxation (6 atoms, 768 k-points, 5 steps): 10 s on 16 vCPUs (AMD EPYC).", "r²SCAN single point with band energies (6 atoms, 392 k-points, bands at 186 k-points): 11 s on 4 vCPUs (AMD EPYC).", "r²SCAN single point with density of states (6 atoms, 245 k-points, 1,960-point k-mesh for the density of states): 10 s on 4 vCPUs (AMD EPYC).", "r²SCAN+SOC single point with density of states (6 atoms, 245 k-points, 1,960-point k-mesh for the density of states): 15 s on 16 vCPUs (AMD EPYC).", "Together these used 19 vCPU-minutes."]}}